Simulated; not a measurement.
{"material": "Au2Al", "space_group": "Pnma (62)", "method": "Plane-wave PAW DFT in our DFT code, on a perfect, fully ordered crystal, which may really be disordered, or stable only at another pressure or temperature. The main method, r²SCAN, relaxed it at 0 K within its space group, and searched its primitive cell for a lower electronic or magnetic state. Its Fermi surface is in r²SCAN, PBEsol, LAK (the meta-GGA of Lebeda, Aschebrock and Kümmel), HSE06 and r²SCAN with spin–orbit coupling, all from that structure and any moments, with no further search. Spin–orbit coupling is left out unless it's named. The interpolated bands were cut into sheets at a row of energies, for a thermal mean at 295 K, and Chambers's formula was summed over the electrons' semiclassical orbits on them, without magnetic breakdown. Except in any section on phonons, the scattering isn't calculated. Every state is assumed to have either the same mean free path λ or the same relaxation time, whose size then cancels from the weak-field Hall coefficient. In r²SCAN, PBEsol, LAK, HSE06 and r²SCAN with spin–orbit coupling the sheets are the program's coarser ones, since the run with the usual ones failed. The Hall tensors for assumed scattering in r²SCAN, PBEsol, LAK, HSE06 and r²SCAN with spin–orbit coupling, at 295 K, and any bands' parts of them, come instead from further runs, in which our own code summed the weak-field limit of Chambers's formula over the sheets' triangles, with no orbits. Those sheets were cut at the usual accuracy, though in r²SCAN, PBEsol, LAK, HSE06 and r²SCAN with spin–orbit coupling without the program's optional refinement.", "definitions": "The Hall tensor R is that of E = (R B) × J, and is negative for electrons. Its mean is a third of its trace. The Hall density is 1/|eR|, from that mean, and counts the carriers only for a single round pocket. ρλ is the resistivity times an equal path, and its mean is that of the mean conductivity. The Hall mobility is the size of the mean R over the mean resistivity, so in an anisotropic metal it mixes directions. It's left out where the anisotropy is extreme, or puts it above the mobility for every choice of axes. The ballistic conductance is per area of the named plane. x lies along a, y in the plane of a and b, and z at right angles to both.", "tests": "Our tests, as shares of a Hall tensor's largest component (or of 0.5e-10 m³/C, if that is more), for assumed scattering: in the main method, finer meshes and sheets moved about 4,000 metals' tensors at 0 K by a median 0.3%, about one in 100 by over 10%, and the worst by 56%. Our own sum over the triangles stands in for the orbits where the usual sheets failed, where ρλ differs over tenfold between directions, or where the tensors at 0 and 295 K lie very far apart. In PBEsol, VASP with BoltzTraP2 repeated 131 cells of up to 8 atoms within a median 2.5% for equal paths and 5% for equal times, though a tenth were over about 20% off, and the worst 73%. The finer settings moved the mean transverse magnetoresistance at 100 T nm by a median 0.3% of itself and up to 20%, where it's over 0.001%. HSE06's k-mesh is twice as coarse as the others', and neither it nor the phonons' meshes were tested.", "lab_check": "Our Hall coefficients missed their lab check, which was fixed beforehand for equal paths. In 15 nonmagnetic compounds at room temperature, two of them silicides and none an aluminide, the main method's differed from the measured ones by a median 59%, with one sign wrong, and 5 of 14 elements' signs were wrong too. For equal times the compounds' differed by 57%, with no sign wrong. With the phonons' own scattering they differed by 39%, with no sign wrong, in the 14 that gave a value. Most of the measurements are of films or were read off figures, and three doubtful ones were left out. Other studies of three of our worst misses, which we looked for only afterwards, differ from those used by up to tenfold and lie nearer to ours, so these figures may overstate our errors up to twofold.", "series": ["The Al–Au system: Hall coefficients", "Crystals in Pnma with 4 Al and 4+4 X in the primitive cell: Hall coefficients"], "with_the_phonons'_scattering": "Its phonons weren't calculated, so its stability is unchecked too.", "Hall_coefficient_at_295_K_for_assumed_scattering_1e-10_m3_C": {"r²SCAN": {"equal_mean_free_paths": {"field along a": 2.83, "field along b": 0.914, "field along c": 4.76, "mean": 2.84}, "equal_relaxation_times": {"field along a": 1.21, "field along b": 0.558, "field along c": 2.67, "mean": 1.48}}, "PBEsol": {"equal_mean_free_paths": {"field along a": 2.6, "field along b": 0.881, "field along c": 4.79, "mean": 2.76}, "equal_relaxation_times": {"field along a": 1.18, "field along b": 0.569, "field along c": 2.68, "mean": 1.48}}, "LAK": {"equal_mean_free_paths": {"field along a": 2.65, "field along b": 0.77, "field along c": 4.83, "mean": 2.75}, "equal_relaxation_times": {"field along a": 0.917, "field along b": 0.357, "field along c": 2.71, "mean": 1.33}}, "HSE06": {"equal_mean_free_paths": {"field along a": 2.13, "field along b": 0.754, "field along c": 4.75, "mean": 2.54}, "equal_relaxation_times": {"field along a": 1.15, "field along b": 0.721, "field along c": 2.74, "mean": 1.54}}, "r²SCAN with spin–orbit coupling": {"equal_mean_free_paths": {"field along a": 3.15, "field along b": 0.584, "field along c": 4.98, "mean": 2.9}, "equal_relaxation_times": {"field along a": 1.51, "field along b": 0.449, "field along c": 2.95, "mean": 1.64}}}, "its_mean_for_equal_paths": {"sign": "All 5 methods with a value have it positive, though they share that assumption.", "range_across_methods_1e-10_m3_C": 0.36, "as_percent_of_their_mean_size": 13.0}, "from_that_mean": {"r²SCAN": {"sign": "as of holes", "Hall_density_1e22_per_cm3": 2.2, "Hall_density_per_atom": 0.363, "Hall_mobility_for_each_nm_of_path_cm2_V_s": 1.89}, "PBEsol": {"sign": "as of holes", "Hall_density_1e22_per_cm3": 2.26, "Hall_density_per_atom": 0.373, "Hall_mobility_for_each_nm_of_path_cm2_V_s": 1.84}, "LAK": {"sign": "as of holes", "Hall_density_1e22_per_cm3": 2.27, "Hall_density_per_atom": 0.375, "Hall_mobility_for_each_nm_of_path_cm2_V_s": 1.81}, "HSE06": {"sign": "as of holes", "Hall_density_1e22_per_cm3": 2.45, "Hall_density_per_atom": 0.405, "Hall_mobility_for_each_nm_of_path_cm2_V_s": 1.72}, "r²SCAN with spin–orbit coupling": {"sign": "as of holes", "Hall_density_1e22_per_cm3": 2.15, "Hall_density_per_atom": 0.354, "Hall_mobility_for_each_nm_of_path_cm2_V_s": 1.87}}, "by_band_in_r²SCAN_for_equal_paths": {"about": "The bands near the Fermi level, upwards in energy, but for those with next to no part. Two that a screw axis sticks together on a face of the zone count as one.", "bands": [{"percent_of_the_conductivity": 8.1, "part_of_the_mean_Hall_coefficient_1e-10_m3_C": 1.74}, {"percent_of_the_conductivity": 42.4, "part_of_the_mean_Hall_coefficient_1e-10_m3_C": 3.46}, {"percent_of_the_conductivity": 49.5, "part_of_the_mean_Hall_coefficient_1e-10_m3_C": -2.37}]}, "magnetoresistance": {"about": "The rise of the resistivity in a field, in % and to no finer than 0.001, for equal paths. It depends only on the field times the path. A mean is over fields and currents along x, y and z. These values have no lab check.", "transverse_mean": {"r²SCAN": {"100 T nm": 3.5, "1000 T nm": 69.0}, "PBEsol": {"100 T nm": 3.5, "1000 T nm": 69.0}, "LAK": {"100 T nm": 3.5, "1000 T nm": 70.0}, "HSE06": {"100 T nm": 3.6, "1000 T nm": 71.0}, "r²SCAN with spin–orbit coupling": {"100 T nm": 4.5, "1000 T nm": 88.0}}, "longitudinal_mean": {"r²SCAN": {"100 T nm": 1.8, "1000 T nm": 36.0}, "PBEsol": {"100 T nm": 1.8, "1000 T nm": 36.0}, "LAK": {"100 T nm": 1.8, "1000 T nm": 37.0}, "HSE06": {"100 T nm": 1.9, "1000 T nm": 37.0}, "r²SCAN with spin–orbit coupling": {"100 T nm": 1.6, "1000 T nm": 26.0}}, "in_r²SCAN_at_100_T_nm": {"field along x": {"current along x": 1.4, "current along y": 2.4, "current along z": 4.7}, "field along y": {"current along x": 2.7, "current along y": 1.3, "current along z": 3.8}, "field along z": {"current along x": 3.6, "current along y": 3.7, "current along z": 2.7}}}, "Fermi_surface": {"r²SCAN": {"rho_lambda_1e-16_ohm_m2": {"along a": 14.4, "along b": 11.8, "along c": 21.7, "mean": 15.0}, "mean_speed_1e5_m_s": 11.0, "ballistic_conductance_1e15_S_m2": {"(001)": 0.39, "(100)": 0.518, "(010)": 0.589, "(110)": 0.564, "(101)": 0.476, "(011)": 0.567, "(111)": 0.551}}, "PBEsol": {"rho_lambda_1e-16_ohm_m2": {"along a": 14.4, "along b": 11.8, "along c": 21.7, "mean": 15.0}, "mean_speed_1e5_m_s": 10.4, "ballistic_conductance_1e15_S_m2": {"(001)": 0.39, "(100)": 0.518, "(010)": 0.59, "(110)": 0.565, "(101)": 0.476, "(011)": 0.568, "(111)": 0.551}}, "LAK": {"rho_lambda_1e-16_ohm_m2": {"along a": 14.5, "along b": 12.0, "along c": 22.0, "mean": 15.2}, "mean_speed_1e5_m_s": 11.2, "ballistic_conductance_1e15_S_m2": {"(001)": 0.386, "(100)": 0.513, "(010)": 0.58, "(110)": 0.555, "(101)": 0.472, "(011)": 0.558, "(111)": 0.543}}, "HSE06": {"rho_lambda_1e-16_ohm_m2": {"along a": 14.1, "along b": 11.5, "along c": 22.2, "mean": 14.8}, "mean_speed_1e5_m_s": 11.9, "ballistic_conductance_1e15_S_m2": {"(001)": 0.386, "(100)": 0.525, "(010)": 0.601, "(110)": 0.573, "(101)": 0.48, "(011)": 0.577, "(111)": 0.56}}, "r²SCAN with spin–orbit coupling": {"rho_lambda_1e-16_ohm_m2": {"along a": 14.9, "along b": 12.1, "along c": 23.0, "mean": 15.5}, "mean_speed_1e5_m_s": 10.4, "ballistic_conductance_1e15_S_m2": {"(001)": 0.373, "(100)": 0.498, "(010)": 0.572, "(110)": 0.549, "(101)": 0.457, "(011)": 0.55, "(111)": 0.536}}}, "at_0_K": {"Hall_coefficient_1e-10_m3_C": {"r²SCAN": {"equal_mean_free_paths": {"field along a": 2.97, "field along b": 1.2, "field along c": 4.89, "mean": 3.02}, "equal_relaxation_times": {"field along a": 1.15, "field along b": 0.557, "field along c": 2.65, "mean": 1.45}}}, "largest_change_of_a_component_with_finer_meshes_and_sheets_in_r²SCAN": {"equal_mean_free_paths": {"1e-10_m3_C": 0.009, "percent_of_the_largest_component": 0.2}, "equal_relaxation_times": {"1e-10_m3_C": 0.006, "percent_of_the_largest_component": 0.2}}}, "copper_calculated_likewise": {"Hall_coefficient_at_295_K_1e-10_m3_C": {"with_the_phonons'_scattering": {"r²SCAN": -0.399, "PBEsol": -0.389, "RPBE": -0.477}, "equal_mean_free_paths": {"r²SCAN": -0.357, "PBEsol": -0.358, "LAK": -0.35, "HSE06": -0.375}, "equal_relaxation_times": {"r²SCAN": -0.452, "PBEsol": -0.453, "LAK": -0.444, "HSE06": -0.472}}, "transverse_magnetoresistance_at_100_T_nm_percent": {"r²SCAN": 0.027, "PBEsol": 0.027, "LAK": 0.027, "HSE06": 0.028}}, "structure_in_r²SCAN": {"conventional_cell": {"lengths_A": [6.8068, 3.2467, 8.9526], "angles_deg": [90.0, 90.0, 90.0]}, "primitive_vectors_A": [[6.8068, 0.0, 0.0], [0.0, 3.2467, 0.0], [0.0, 0.0, 8.9526]], "fractional_sites": [["Au", 0.0849, 0.25, 0.1154], ["Au", 0.4151, 0.75, 0.6154], ["Au", 0.9151, 0.75, 0.8846], ["Au", 0.5849, 0.25, 0.3846], ["Au", 0.1491, 0.25, 0.4233], ["Au", 0.3509, 0.75, 0.9233], ["Au", 0.8509, 0.75, 0.5767], ["Au", 0.6491, 0.25, 0.0767], ["Al", 0.1336, 0.25, 0.7223], ["Al", 0.3664, 0.75, 0.2223], ["Al", 0.8664, 0.75, 0.2777], ["Al", 0.6336, 0.25, 0.7777]]}, "run_times": ["r²SCAN relaxation of the crystal, with a search for lower electronic states, in our DFT code (12 atoms): 186 s on 32 vCPUs (Intel Xeon).", "r²SCAN Fermi sheets at 295 K, with their orbits in a magnetic field, in our DFT code, in which at least one calculation stopped for want of memory: 163 s on 16 vCPUs (AMD EPYC).", "r²SCAN Fermi sheets at 295 K, with their orbits in a magnetic field, in our DFT code (12 atoms): 59 s on 16 vCPUs (AMD EPYC).", "r²SCAN Fermi sheets at 0 K, with their orbits in a magnetic field, in our DFT code, 2 runs (12 atoms): 63 to 114 s each on 16 vCPUs (AMD EPYC).", "PBEsol Fermi sheets at 295 K, with their orbits in a magnetic field, in our DFT code, in which at least one calculation stopped for want of memory: 155 s on 16 vCPUs (AMD EPYC).", "PBEsol Fermi sheets at 295 K, with their orbits in a magnetic field, in our DFT code (12 atoms): 111 s on 16 vCPUs (Intel Xeon).", "LAK Fermi sheets at 295 K, with their orbits in a magnetic field, in our DFT code, in which at least one calculation stopped for want of memory: 561 s on 16 vCPUs (Intel Xeon).", "LAK Fermi sheets at 295 K, with their orbits in a magnetic field, in our DFT code (12 atoms): 70 s on 16 vCPUs (AMD EPYC).", "HSE06 Fermi sheets at 295 K, with their orbits in a magnetic field, in our DFT code, in which at least one calculation stopped for want of memory: 272 s on 16 vCPUs (AMD EPYC).", "HSE06 Fermi sheets at 295 K, with their orbits in a magnetic field, in our DFT code (12 atoms): 58 s on 16 vCPUs (AMD EPYC 9R45).", "r²SCAN with spin–orbit coupling Fermi sheets at 295 K, with their orbits in a magnetic field, in our DFT code, in which at least one calculation stopped for want of memory: 584 s on 16 vCPUs (AMD EPYC).", "r²SCAN with spin–orbit coupling Fermi sheets at 295 K, with their orbits in a magnetic field, in our DFT code (12 atoms): 115 s on 16 vCPUs (AMD EPYC).", "r²SCAN Fermi sheets at 295 K, for the sum over their triangles, in our DFT code (12 atoms): 40 s on 16 vCPUs (AMD EPYC).", "PBEsol Fermi sheets at 295 K, for the sum over their triangles, in our DFT code (12 atoms): 108 s on 16 vCPUs (AMD EPYC).", "LAK Fermi sheets at 295 K, for the sum over their triangles, in our DFT code (12 atoms): 223 s on 16 vCPUs (Intel Xeon).", "HSE06 Fermi sheets at 295 K, for the sum over their triangles, in our DFT code (12 atoms): 88 s on 16 vCPUs (AMD EPYC).", "r²SCAN with spin–orbit coupling Fermi sheets at 295 K, for the sum over their triangles, in our DFT code (12 atoms): 253 s on 16 vCPUs (Intel Xeon)."]}